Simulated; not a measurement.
{"material": "amorphous Bi₅₈Nb₄₂ oxide", "nominal_atomic_percent": {"Bi": 19.86, "Nb": 14.38, "O": 65.75}, "how_its_cells_were_made": "The learned potential PET-MAD-S 1.6 cooled 6 melts of about 99 atoms (starting temperature 3700 to 4300 K) at 81 to 94 K/ps, with its pressure corrected to DFT's, to 45% of their starting temperature, and then to 300 K in a few ps. VASP, in r²SCAN+rVV10 without spin, then relaxed each glass's atoms and volume at 0 K. Springs kept the hot anions from pairing. So fast a quench leaves more disorder than a real glass has, and the composition may really crystallise or unmix.", "cell": "Number 6 of 6. One cell's values scatter about the glass's.", "atoms_in_the_cell": {"Bi": 19, "Nb": 15, "O": 66}, "structure": {"method": "A learned potential's quench, last relaxed in r²SCAN+rVV10 by our DFT code.", "cubic_cell_side_angstrom": 11.883, "positions_angstrom": {"Bi": [[11.31, 1.67, 9.14], [5.86, 7.67, 4.02], [4.69, 9.13, 0.87], [2.88, 6.47, 2.08], [0.69, 9.24, 1.78], [7.96, 7.99, 11.0], [4.94, 9.82, 9.27], [8.69, 2.96, 1.16], [1.53, 6.76, 9.0], [5.65, 0.93, 0.13], [3.11, 2.24, 7.94], [1.59, 3.42, 11.5], [6.65, 11.51, 6.67], [4.32, 2.1, 4.51], [10.28, 11.42, 4.47], [11.69, 3.9, 6.49], [8.59, 5.24, 3.54], [7.02, 3.65, 9.68], [9.27, 8.03, 7.49]], "Nb": [[2.44, 0.01, 10.88], [5.4, 4.02, 1.61], [8.8, 11.27, 9.17], [9.14, 11.35, 0.64], [10.38, 4.92, 9.46], [8.46, 2.31, 5.37], [4.47, 6.0, 10.54], [0.22, 0.77, 1.21], [6.13, 7.33, 7.51], [3.06, 5.72, 5.72], [6.19, 4.62, 5.91], [11.34, 6.31, 0.87], [6.85, 11.6, 3.05], [11.51, 9.53, 10.24], [8.92, 8.86, 2.68]], "O": [[10.8, 6.19, 10.86], [8.07, 11.56, 11.02], [8.24, 0.49, 4.47], [7.76, 7.4, 2.99], [7.59, 7.76, 8.82], [0.95, 2.44, 1.47], [4.86, 7.25, 8.99], [4.27, 4.74, 0.26], [2.7, 0.47, 9.04], [5.04, 6.42, 6.13], [9.96, 9.2, 4.22], [3.89, 10.62, 11.17], [0.76, 1.1, 11.05], [8.56, 10.65, 7.34], [1.03, 2.4, 7.4], [0.15, 8.34, 11.77], [3.5, 1.43, 11.52], [6.48, 11.3, 8.85], [6.54, 5.61, 4.32], [1.62, 11.34, 0.88], [5.59, 0.32, 4.24], [7.23, 4.63, 1.9], [9.63, 6.07, 8.22], [9.29, 9.33, 10.04], [10.85, 10.72, 0.16], [4.01, 1.17, 6.43], [0.32, 5.22, 8.36], [11.72, 0.12, 2.93], [9.08, 1.19, 9.18], [4.25, 4.07, 6.03], [5.05, 7.18, 2.13], [0.62, 7.08, 2.26], [9.21, 10.96, 2.61], [2.73, 8.69, 1.83], [10.08, 7.83, 1.67], [10.34, 3.41, 8.16], [10.16, 5.09, 1.6], [1.27, 10.31, 10.17], [11.65, 8.3, 8.88], [7.08, 9.82, 3.54], [8.22, 9.57, 0.9], [8.21, 4.18, 5.76], [1.73, 4.52, 5.41], [7.66, 7.31, 6.26], [3.8, 7.44, 11.5], [4.38, 4.43, 3.02], [8.74, 3.01, 3.38], [11.57, 3.46, 10.46], [5.53, 11.25, 1.72], [7.7, 0.84, 1.53], [3.1, 6.8, 4.22], [10.25, 2.04, 5.68], [10.23, 1.18, 0.77], [3.12, 5.11, 9.64], [6.18, 9.1, 10.84], [2.36, 6.78, 7.07], [5.22, 2.17, 1.88], [10.72, 11.09, 9.19], [1.0, 5.28, 0.47], [6.5, 5.06, 7.7], [6.29, 5.48, 10.48], [8.85, 4.25, 10.39], [5.65, 9.07, 7.13], [7.57, 1.55, 6.86], [6.64, 2.96, 11.73], [6.22, 2.87, 4.98]]}}, "density": {"method": "The volume that VASP's r²SCAN+rVV10 gave after the learned potential's quench.", "known_error": "It was 4% from the measured density (root mean square) in 45 oxide glasses and dense films.", "g_per_cm3": 6.35}, "thermal_conductivity": {"method": "Calculated by the harmonic theory of Allen and Feldman, in r²SCAN+rVV10 without spin, by our plane-wave PAW DFT code. That relaxed the cell's atoms again at its volume, to 0.003 eV/Å, and found its force constants by perturbation theory, at 500 eV and Γ. They were interpolated to 4×4×4 wavevectors, with the long-ranged forces of the Born charges. A mode's diffusivity sums its couplings to the others by the heat flux, and we gave that sum's delta function a Gaussian's standard deviation of 0.94 meV, which is four spacings of the lower half of the modes. The modes have Bose–Einstein statistics, and the structure is frozen at every temperature. Anharmonicity, the long free paths of sound waves, any electrons' heat and a film's interfaces are left out.", "known_error": "It usually reads low, and it failed its check on films. For about 55 bulk oxide glasses at room temperature, it gave a median 0.8 of the measured value, and 0.65 to 1.1 for eight in ten. About a quarter of those were measured as diffusivities, which we multiplied by our own heat capacities. For 19 oxide and nitride films the median was 0.8 too, but that range was 0.5 to 1.6, and it predicted the changes between one laboratory's films no better than assuming none. In–Zn and In–Ga–Zn oxides read 0.45 to 0.75, and no oxide of Hf or Zr could be checked. Other temperatures are nearly unchecked, and the cold values can be much lower still, as Si₃N₄'s was at 100 K.", "at_300_k_w_per_m_k": 0.517, "along_x_y_and_z_at_300_k_w_per_m_k": [0.513, 0.559, 0.478], "by_temperature_w_per_m_k": {"100 K": 0.26, "150 K": 0.355, "200 K": 0.426, "250 K": 0.479, "300 K": 0.517, "400 K": 0.565, "500 K": 0.592, "600 K": 0.609}}, "dielectric_response": {"method": "Perturbation theory in r²SCAN+rVV10 by our DFT code, on a shifted 2×2×2 mesh, with the ions' part from the harmonic modes at Γ. One soft mode can dominate that part in a cell.", "known_error": "These weren't themselves checked against measurements. In 356 oxide cells both constants were a median 2% above those of a method in VASP, whose static constant erred by about 25% against measured oxides. That one was 1.6 to 1.8 times too high for five of nine films with much La or Zr, and only 0.4 to 0.6 of the four highest measured constants, those of Nb₂O₅, SrTa₂O₆, LaLuO₃ and a bismuth borate.", "electronic_dielectric_constant": 4.61, "static_dielectric_constant": 29.2, "mean_born_charges_e": {"Bi": 4.21, "Nb": 5.85, "O": -2.54}}, "run_times": ["r²SCAN+rVV10 relaxation, perturbation theory with a field and Allen–Feldman sums in our DFT code (100 atoms): 890 s on 16 vCPUs (AMD EPYC)."]}